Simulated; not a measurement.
{"formula": "Mg4In4Ga", "space_group": "I4/mmm", "property": "relaxed structure and formation energy", "method": {"name": "r²SCAN", "program": "dft", "known_error": "On alloys and other crystals with few anions or none in our tests, it missed measured formation enthalpies by 0.05 eV per atom and volumes by 1.5% on average. Its competing phases and elements may have used any of our builds. Put on one zero, their energies agreed within 0.13 meV per atom in nine of ten, but about one magnetic run in fifty ended in another state."}, "notes": ["A learned potential took the relaxation's first steps, and DFT finished it. No distortion of lower symmetry was looked for, except any that an order of spins or orbitals brings, so the crystal may be unstable against one.", "The hull is built from a list of measured and predicted phases of these elements, in the same method. Most of those were relaxed by a learned potential and then loosely by DFT, which in a few left the potential's cell as it was.", "The states at the Fermi level are averaged over about 0.1 eV.", "The formation energy is relative to hcp Mg, tetragonal In and α-Ga.", "Our list of phases has no other structure of this formula, so none was compared."], "caution": "Some of these results are doubtful; see the notes after them.", "values": {"formation_energy_eV_per_atom": -0.082, "energy_above_hull_meV_per_atom": 56, "cohesive_energy_eV_per_atom": 2.22, "band_gap_eV": 0.0, "states_at_fermi_level_per_eV_per_atom": 0.36, "unenhanced_sommerfeld_coefficient_mJ_per_K2_per_mol_of_atoms": 0.85, "density_g_per_cm3": 5.16, "volume_Å3_per_atom": 22.41, "magnetic_order": "none", "dimensions_of_bonding": 3, "is_polar": false, "nearest_neighbours_Å": {"Mg–In": 3.1, "Mg–Ga": 3.11}, "neighbours": {"Mg": "6 In (4 at 3.10 and 2 at 3.24 Å), 2 Ga at 3.11 Å and 4 Mg (2 at 3.13 and 2 at 3.23 Å) [cuboctahedron]", "In": "6 Mg (4 at 3.10 and 2 at 3.24 Å), 1 Ga at 3.11 Å and 5 In (4 at 3.24 and 1 at 3.38 Å) [cuboctahedron]", "Ga": "8 Mg at 3.11 Å and 4 In at 3.11 Å [cuboctahedron]"}, "lowest_mixture_of_other_formulas": [{"formula": "MgIn", "space_group": "P4/mmm", "share_of_atoms": 0.667, "formation_energy_eV_per_atom": -0.136, "structure_is_from": "the Materials Project"}, {"formula": "MgInGa", "space_group": "F-43m", "share_of_atoms": 0.333, "formation_energy_eV_per_atom": -0.144, "structure_is_from": "Alexandria"}], "energy_above_that_mixture_meV_per_atom": 56}, "structure": {"cell": {"a": 9.609, "c": 4.369}, "sites": [["Mg", "8h", 0.3374, 0.3374, 0], ["In", "8i", 0.324, 0, 0], ["Ga", "2a", 0, 0, 0]], "relaxed_in": "r²SCAN", "before_relaxation": {"source": "a calculated one from the Alexandria database", "space_group": "I4/mmm", "cell": {"a": 9.716, "c": 4.407}, "sites": [["Mg", "8h", 0.3375, 0.3375, 0], ["In", "8i", 0.3235, 0, 0], ["Ga", "2a", 0, 0, 0]]}}, "notes_on_the_results": {"notes": ["In a separate calculation of its elastic constants at 0 K, a strain lowered the structure's energy, so it came out mechanically unstable. These values are for it undistorted.", "No lower state came from starting with parallel or opposed spins."]}, "run_times": {"relaxation_and_ground_state": ["The learned potential PET-MAD, first guess at the structure, which DFT may not use (9 atoms): 11 s on 4 vCPUs (AMD EPYC).", "r²SCAN single point, 9 runs: from 8 s (9 atoms, 160 k-points, light settings) to 28 s (9 atoms, 160 k-points, spin-polarised, light settings) on 4 vCPUs (AMD EPYC), summing to 2.5 min.", "r²SCAN single point (18 atoms, 96 k-points, spin-polarised, light settings): 13 s on 16 vCPUs (AMD EPYC).", "r²SCAN relaxation, 2 runs (9 atoms): 16 s (192 k-points, 4 steps) and 20 s (180 k-points, 5 steps) on 4 vCPUs (AMD EPYC).", "r²SCAN relaxation (9 atoms, 648 k-points, 4 steps): 12 s on 16 vCPUs (AMD EPYC).", "r²SCAN single point with band energies (9 atoms, 320 k-points, bands at 129 k-points): 8 s on 16 vCPUs (AMD EPYC).", "Together these used 22 vCPU-minutes."]}}